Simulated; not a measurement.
{"formula": "Rb2NiTiS4", "space_group": "P-1", "property": "band gap", "method": {"name": "HSE06, without phonons or spin–orbit coupling", "program": "dft", "known_error": "In our tests on 44 magnetic insulators of 3d metals, HSE06 missed the measured gap, mostly an edge of absorption, by 0.7 eV on average, and was usually too wide."}, "notes": ["The least direct gap is taken within one spin.", "HSE06's band edges were sought on its k-mesh, at points where the ground state's bands lie at or near their edges, and where its own levels pointed to a narrower gap. So a place that symmetry doesn't fix is usually taken from those bands, and is only rough.", "HSE06 can open a false gap in a magnetic chalcogenide, pnictide or intermetallic compound of V, Cr, Fe, Co or Ni that is really a metal, or make a real gap far too wide: in one of our tests three times the measured one.", "Excitations within a partly filled d shell can absorb light far below this gap.", "Coordinates of k are in the reciprocal axes of the conventional cell.", "The remaining notes are on the crystal's structure and ground state.", "r²SCAN+rVV10 can choose the wrong magnetic order, or give one to a crystal that really has none."], "values": {"band_gap_eV": 2.54, "gap_type": "between opposite spins", "valence_top_at": "Γ", "conduction_bottom_at": "near k = (−0.35, 0.29, 0.1)", "least_direct_gap_eV": 2.59, "least_direct_gap_at": "Γ"}, "structure": {"cell": {"a": 7.141, "b": 10.687, "c": 12.121, "alpha": 100.51, "beta": 95.13, "gamma": 104.97}, "sites": [["Rb", "2i", 0.0217, 0.2707, 0.1049], ["Rb", "2i", 0.1457, 0.8983, 0.6041], ["Rb", "2i", 0.3449, 0.5963, 0.394], ["Rb", "2i", 0.4687, 0.2175, 0.8954], ["Ni", "2i", 0.1934, 0.4405, 0.7657], ["Ni", "2i", 0.3197, 0.0654, 0.2655], ["Ti", "2i", 0.0656, 0.8115, 0.2496], ["Ti", "2i", 0.4399, 0.6864, 0.7496], ["S", "2i", 0.0297, 0.9643, 0.1499], ["S", "2i", 0.0615, 0.616, 0.1398], ["S", "2i", 0.1423, 0.5785, 0.6504], ["S", "2i", 0.1842, 0.2438, 0.6515], ["S", "2i", 0.324, 0.2673, 0.3609], ["S", "2i", 0.3576, 0.9101, 0.3601], ["S", "2i", 0.4481, 0.8878, 0.8494], ["S", "2i", 0.4943, 0.5467, 0.8597]], "relaxed_in": "r²SCAN+rVV10", "starting_structure": "a calculated one from the Alexandria database"}, "ground_state": {"method": "r²SCAN+rVV10", "program": "dft", "energy_above_hull_meV_per_atom": 31, "band_gap_eV": 1.15, "magnetic_order": "ferrimagnetic"}, "notes_on_the_results": {"notes": ["The valence top is in the spin of the positive moments, and the conduction bottom in the other.", "The remaining notes are on the crystal's structure and ground state.", "The crystal's relaxation began in space group Fddd with 16 atoms in the primitive cell, and didn't keep that symmetry.", "Its opposed Ni moments are equal, as in an antiferromagnet, and it counts as ferrimagnetic only because no symmetry relates their sites."]}, "run_times": {"this_property": ["HSE06 single point with band energies (32 atoms, 6 k-points, bands at 9 k-points, spin-polarised): 1.9 min on 32 vCPUs (Intel Xeon)."]}}